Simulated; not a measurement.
{"formula": "CAs2O5", "space_group": "P1", "property": "Bader charges", "method": {"name": "r²SCAN+rVV10, with Bader's analysis of the density", "program": "our DFT code", "known_error": "In our tests on over 100 crystals, our DFT code's and VASP's mean charges of an element differed by 0.01 e in the median, and by about 0.3 e at most, in perchlorates, where our DFT code's match a calculation with all the electrons."}, "notes": ["Sites are numbered by element in the order of the structure's list, and are given only where an element's atoms differ by 0.05 e or more.", "A Bader charge is not an oxidation state: in a salt it's usually smaller, and in an alloy it also counts how the atoms share the space.", "Our own script averages the atoms' charges, and gives any maximum of the density on a bond between two like atoms of a non-metal or metalloid to those atoms.", "The remaining notes are on the crystal's structure and ground state.", "The gap in r²SCAN+rVV10 is typically 20 to 30% too narrow, by our tests."], "caution": "The crystal's structure or ground state is in some doubt; see the notes after the results.", "values": {"mean_charges_e": {"C": 2.35, "As": 1.86, "O": -1.21}, "charges_of_unlike_sites_e": {"O1": -1.22, "O2": -1.19, "O3": -1.2, "O4": -1.19, "O5": -1.26}, "mean_basin_volumes_Å3": {"C": 3.2, "As": 16.5, "O": 15.0}}, "structure": {"cell": {"a": 4.555, "b": 4.905, "c": 5.516, "alpha": 93.15, "beta": 98.22, "gamma": 112.85}, "sites": [["C", "1a", 0, 0, 0], ["As", "1a", 0.0917, 0.5848, 0.6876], ["As", "1a", 0.4907, 0.0716, 0.3781], ["O", "1a", 0.0308, 0.7403, 0.9819], ["O", "1a", 0.2173, 0.2023, 0.1733], ["O", "1a", 0.1822, 0.9291, 0.5587], ["O", "1a", 0.6793, 0.4418, 0.5317], ["O", "1a", 0.7879, 0.0506, 0.8745]], "relaxed_in": "r²SCAN+rVV10", "starting_structure": "a calculated one from the Alexandria database"}, "ground_state": {"method": "r²SCAN+rVV10", "program": "our DFT code", "energy_above_hull_meV_per_atom": 57, "magnetic_order": "none"}, "notes_on_the_results": {"notes": ["The remaining notes are on the crystal's structure and ground state.", "The crystal's relaxation moved far from the starting structure."]}, "run_times": {"this_property": ["Our DFT code, r²SCAN+rVV10 single point with Bader charges (8 atoms, 378 k-points): 12 s on 16 vCPUs (AMD EPYC)."]}}